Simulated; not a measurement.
{"formula": "GaNb4S8", "space_group": "F-43m", "property": "relaxed structure and ground state", "method": {"name": "HSEsol", "program": "dft", "in_general": "The crystal is relaxed with density functional theory in a plane-wave PAW code, using HSEsol, a hybrid of PBEsol with a quarter of exact exchange at short range, with spin. DFT starts from a learned potential's guess (PET-MAD or PET-OMat) where that lies near the starting structure, and from the starting structure too where the guess goes far. A few collinear magnetic orders are tried wherever a moment survives, and the relaxation keeps the starting symmetry unless such an order lowers it. All this is at 0 K, for perfectly ordered crystals, without zero-point energy, spin–orbit coupling, a Hubbard U or long-range dispersion forces. Here r²SCAN relaxes each crystal first and searches its magnetic orders. HSEsol then relaxes it again on a coarser k-mesh, and its energy is corrected to the usual mesh by the change that r²SCAN shows between the two. In HSE06, where we tested it, that leaves an error of about 2 meV per atom in an insulator, and up to 20 in a metal. Where both functionals give a crystal no moments and a gap of over 0.15 eV, and r²SCAN shows that the coarser mesh displaces its structure, that is corrected in the same way.", "caveats": ["HSEsol keeps HSE06's screening length, which HSE06's authors chose partly by its agreement with 13 solids' measured band gaps."]}, "notes": ["HSEsol began from r²SCAN's result, and ran on a coarser k-mesh. Its energy is corrected to the usual mesh by the change that r²SCAN shows between the two, which in a metal leaves it uncertain by 5 to 20 meV per atom."], "structure": {"cell": {"a": 9.893}, "sites": [["Ga", "4a", 0, 0, 0], ["Nb", "16e", 0.3948, 0.3948, 0.3948], ["S", "16e", 0.1331, 0.1331, 0.1331], ["S", "16e", 0.6328, 0.6328, 0.6328]], "relaxed_in": "HSEsol", "starting_structure": "a measured one from the Crystallography Open Database", "before_relaxation": {"space_group": "F-43m", "cell": {"a": 9.985}, "sites": [["Ga", "4a", 0, 0, 0], ["Nb", "16e", 0.3946, 0.3946, 0.3946], ["S", "16e", 0.1329, 0.1329, 0.1329], ["S", "16e", 0.6328, 0.6328, 0.6328]]}}, "values": {"volume_Å3_per_atom": 18.62, "density_g_per_cm3": 4.79, "formation_energy_eV_per_atom": -1.204, "band_gap_eV": 0.0, "magnetic_order": "none"}, "measured": ["Measured at 293 K: a = 9.985 Å (Pocha et al., Journal of the American Chemical Society, 2005; COD 4100183). The relaxed volume is 2.7% smaller. In the measured cell, the relaxed fractional coordinates put every atom within 0.01 Å of its measured place."], "notes_on_the_results": {"notes": ["Relaxed GaNb₄S₈: space group F-43m, 13 atoms in the primitive cell, 18.62 Å³ per atom, 4.79 g/cm³", "Neighbours: Ga has 4 S at 2.28 Å [GaS₄ tetrahedron]. Nb has 6 S (3 at 2.39 and 3 at 2.62 Å) and 3 Nb at 2.94 Å [NbS₆ octahedron, angles 77 to 102°]. S1 has 1 Ga at 2.28 Å and 3 Nb at 2.62 Å. S2 has 3 Nb at 2.39 Å.", "Formation energy: −1.204 eV per atom, from α-Ga (space group Cmce), bcc Nb (space group Im-3m) and orthorhombic S₈ (space group Fddd).", "Magnetism: no moments. No lower state with moments came from a search in r²SCAN, or from a start with high spins in HSEsol.", "r²SCAN had relaxed the crystal to 19.42 Å³ per atom.", "Band gap (HSEsol): none, so it is a metal."]}, "run_times": {"this_calculation": ["r²SCAN single point, 10 runs (13 atoms): from 6 s (128 k-points, light settings) to 30 s (4×4×4 k-mesh, spin-polarised) on 4 vCPUs, summing to 2.4 min.", "r²SCAN single point, 3 runs (26 atoms, 64 k-points, spin-polarised, light settings): 10 to 16 s each on 16 vCPUs (AMD EPYC), summing to 42 s.", "r²SCAN relaxation (13 atoms, 6×6×6 k-mesh, 4 steps): 9 s on 16 vCPUs (AMD EPYC).", "HSEsol single point, 4 runs (13 atoms, 4×4×4 k-mesh): from 32 s to 2.4 min (spin-polarised) on 16 vCPUs, summing to 4.5 min.", "PBEsol+U single point (13 atoms, 2×2×2 k-mesh, spin-polarised): 5 s on 4 vCPUs (AMD EPYC).", "HSEsol relaxation (13 atoms, 4×4×4 k-mesh, 6 steps): 4.0 min on 16 vCPUs (Intel Xeon).", "Together these used 2.7 vCPU-hours."]}}